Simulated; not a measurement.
{"material": "Zr₂Cu on InAlP₂(001)", "family": "metallic compounds on III–V and II–VI semiconductors", "design": {"semiconductor": "InAlP2", "face": "(001)", "contact": "Zr2Cu"}, "name": "Zr₂Cu on InAlP₂(001)", "semiconductor": "InAlP2", "semiconductor_face": "(001)", "contact": "Zr2Cu", "contact_structure": "relaxed from COD 1524981", "contact_space_group": "I4/mmm", "spin": "none, so any magnetic order is left out", "terminating_element": null, "segregated_element": null, "method": "Periodic cells of alternating semiconductor and contact, each with two interfaces and its own orientation of the contact, which takes the strain. The learned potential PET-MAD chose each cell's endings and arrangement. Our DFT code then relaxed all but the semiconductor's middle in r²SCAN (PAW, 480 eV). A barrier joins r²SCAN's Fermi level to the bulk's HSE06 band edges through the electrostatic potential in that middle, with spin–orbit coupling in the valence edge. It and the interface energy are means of the cell's two interfaces. The interface energy is against the bulk semiconductor and the strained contact, whose strain energy is the learned potential's, at the chemical potentials given, which are in the middle of any range that is left free, and against the pure element for any added atoms. That with no reservoir has each cell at the potentials that favour it least, of those that the two crystals allow with the difference between the two mixed elements held as given. A relaxation has settled once its forces are under 0.12 eV/Å and the next step promises under 0.03 eV, or once they are under 0.35 eV/Å and two steps have gained under 0.03 eV.", "check_against_measurements": {"summary": "This method failed its comparison with measurements on such contacts. Against 47 published barriers of cleanly laid contacts on III–V crystals, nearly all pure metals and two on an antimony-covered face, it was 0.30 eV off (root mean square), and 0.19 eV too low on average. The difference between two contacts on one crystal was 0.22 eV off, which is worse than the 0.17 eV of predicting none, though the difference between two semiconductors under one metal did beat that. These compounds, the ordered alloys and interface energies are unchecked. So these values are this method's, and aren't known to be a real contact's.", "properties": {}}, "notes": ["every interface is clean and at 0 K; the search lets the outer 3 to 4 Å of each crystal mix, which for a reactive metal can take up most or all of the contact, as that may be only 11 Å thick", "the search is short and can miss the lowest arrangement, and the barriers have no image lowering or band bending", "the k-mesh is shifted to leave out the zone's centre, so states at a band's very edge aren't sampled; a negative barrier means that the Fermi level lies in the band, and its size is rough", "VASP supplied the band edges' small steps from the k-mesh to the true extrema, and the spin–orbit shift", "the two mixed elements' chemical potentials differ as the energies of formation of InP and AlP do, or as nearly as the contact allows", "InAlP₂ is an ordered crystal, which stands for the alloy with equal parts"], "caution": "Some of these results are doubtful; see the notes after them.", "electron_barrier_eV": 1.21, "hole_barrier_eV": 1.02, "hse06_band_gap_eV": 2.23, "interface_energy_J_per_m2": -1.1, "interface_energy_with_no_reservoir_J_per_m2": -0.76, "values_are": "means over the cells", "cells_without_a_result": 0, "barrier_standard_error_eV": 0.14, "barrier_standard_error_is": "from the 0.14 eV by which such a contact's cells usually scatter", "chemical_potentials_against_the_elements_eV": {"In": -0.36, "Al": -1.1, "P": -0.36, "Zr": -0.1, "Cu": -0.2}, "cells": [{"contact_face": "(001)", "contact_strains_percent": [-1.4, -1.4], "area_angstrom2": 80.5, "formula": "Al19Cu16In20P45Zr44", "electron_barrier_eV": 1.21, "hole_barrier_eV": 1.02, "interface_energy_J_per_m2": -1.1, "k_mesh": [4, 4, 1], "largest_force_eV_per_angstrom": 0.077, "relaxation_settled": true, "thickest_mixed_layer_angstrom": 3.5, "contact_atoms": 60, "contact_atoms_over_3.6_angstrom_from_the_semiconductors": 26, "structure_from_the_learned_potential": {"lattice_angstrom": [[4.012, 8.024, 0.0], [-8.024, 4.012, 0.0], [1.173, -3.087, 37.772]], "species": ["Zr", "Zr", "Zr", "Zr", "Zr", "Zr", "Zr", "Zr", "P", "P", "P", "Zr", "Zr", "Zr", "Zr", "Zr", "P", "P", "Zr", "In", "Zr", "In", "In", "In", "In", "P", "P", "P", "P", "P", "Al", "Al", "Al", "Al", "Al", "P", "P", "P", "P", "P", "In", "In", "In", "In", "In", "P", "P", "P", "P", "P", "Al", "Al", "Al", "Al", "Al", "P", "P", "P", "P", "P", "In", "In", "In", "In", "In", "P", "P", "P", "P", "P", "Al", "Al", "Al", "Al", "Al", "P", "P", "P", "P", "P", "In", "In", "In", "In", "In", "P", "P", "P", "P", "Al", "Al", "Al", "P", "P", "Zr", "Zr", "P", "Zr", "Zr", "Zr", "Al", "P", "P", "P", "Zr", "Zr", "Zr", "Zr", "Zr", "Zr", "Zr", "Zr", "Cu", "Cu", "Cu", "Cu", "Cu", "Cu", "Cu", "Cu", "Zr", "Zr", "Zr", "Zr", "Zr", "Zr", "Zr", "Zr", "Zr", "Zr", "Zr", "Zr", "Zr", "Zr", "Zr", "Zr", "Cu", "Cu", "Cu", "Cu", "Cu", "Cu", "Cu", "Cu"], "cartesian_positions_angstrom": [[-1.159, 9.535, -15.327], [-2.278, 2.682, -14.887], [0.659, 3.536, -14.878], [-4.385, 8.58, -14.777], [-0.226, 6.533, -14.755], [-3.314, 5.637, -14.577], [-6.405, 4.589, -14.58], [2.678, 7.515, -14.517], [-2.77, 10.208, -13.556], [0.528, 8.82, -13.44], [1.613, 5.331, -12.96], [-1.035, 4.62, -12.439], [-0.811, 1.6, -12.459], [-1.967, 7.917, -12.445], [-5.546, 6.826, -12.423], [-4.415, 3.23, -12.394], [-3.336, 5.656, -11.909], [-6.611, 4.548, -11.619], [-4.23, 10.444, -11.548], [1.058, 7.861, -11.068], [1.232, 5.049, -10.137], [-1.947, 2.651, -9.891], [-1.916, 9.409, -9.83], [-1.755, 6.303, -9.741], [-5.911, 6.228, -9.572], [-4.311, 9.95, -8.694], [-3.972, 2.069, -8.313], [-0.044, 2.046, -8.218], [-3.832, 5.943, -8.211], [0.204, 6.04, -8.063], [-4.094, 11.92, -7.165], [-4.005, 8.052, -7.112], [-4.052, 3.997, -6.924], [0.053, 8.108, -6.935], [0.015, 3.998, -6.857], [-6.118, 3.988, -5.747], [2.078, 4.011, -5.676], [2.051, 8.023, -5.684], [-2.032, 4.001, -5.646], [-2.012, 8.063, -5.734], [-2.006, 10.03, -4.14], [-6.018, 6.018, -4.14], [2.006, 6.018, -4.14], [-2.006, 2.006, -4.14], [-2.006, 6.018, -4.14], [0.0, 10.03, -2.588], [-4.012, 6.018, -2.588], [-4.012, 10.03, -2.588], [0.0, 2.006, -2.588], [0.0, 6.018, -2.588], [-4.012, 4.012, -1.294], [-4.012, 8.024, -1.294], [0.0, 0.0, -1.294], [0.0, 4.012, -1.294], [0.0, 8.024, -1.294], [-6.018, 4.012, 0.0], [2.006, 4.012, 0.0], [2.006, 8.024, 0.0], [-2.006, 4.012, 0.0], [-2.006, 8.024, 0.0], [-2.006, 10.03, 1.552], [-6.018, 6.018, 1.552], [2.006, 6.018, 1.552], [-2.006, 2.006, 1.552], [-2.006, 6.018, 1.552], [0.0, 10.03, 3.104], [-4.012, 6.018, 3.104], [-4.012, 10.03, 3.104], [0.0, 2.006, 3.104], [0.0, 6.018, 3.104], [-4.012, 4.012, 4.398], [-4.012, 8.024, 4.398], [0.0, 0.0, 4.398], [0.0, 4.012, 4.398], [0.0, 8.024, 4.398], [-6.01, 3.898, 5.72], [1.996, 3.928, 5.707], [2.033, 8.214, 5.654], [-2.02, 3.942, 5.784], [-2.025, 8.038, 5.609], [2.072, 6.116, 6.982], [-2.092, 6.069, 7.168], [-6.075, 5.855, 7.294], [-1.82, 9.897, 7.337], [-2.129, 2.003, 7.553], [0.061, 6.562, 8.467], [-4.044, 10.225, 8.636], [-4.044, 6.132, 8.777], [0.087, 2.107, 9.092], [0.521, 4.433, 9.192], [-0.115, 9.003, 9.309], [-4.72, 8.219, 9.701], [-4.355, 3.19, 10.717], [-2.039, 7.976, 10.752], [-2.978, 10.613, 10.921], [-2.017, 1.981, 11.073], [-1.123, 4.451, 11.053], [0.219, 6.709, 11.231], [-3.466, 5.656, 11.304], [1.22, 3.214, 11.531], [-0.649, 9.316, 12.111], [-4.423, 8.314, 12.26], [2.66, 7.589, 12.205], [-6.037, 4.837, 12.362], [-2.152, 7.583, 13.682], [-4.165, 3.452, 13.731], [-1.135, 4.469, 13.655], [-0.147, 1.479, 13.867], [1.826, 5.466, 13.905], [-3.283, 10.521, 13.842], [0.958, 8.445, 14.1], [-5.057, 6.505, 14.163], [-1.276, 9.595, 15.527], [-0.291, 6.358, 15.506], [3.028, 7.46, 15.73], [-4.088, 8.664, 15.725], [-2.95, 5.408, 15.499], [-2.076, 2.654, 15.581], [0.695, 3.525, 15.589], [-6.242, 4.367, 15.627], [0.848, 8.527, 17.296], [1.84, 5.514, 17.28], [-3.092, 10.546, 17.433], [-2.136, 7.488, 17.219], [-1.142, 4.508, 17.357], [-0.12, 1.496, 17.35], [-5.175, 6.477, 17.374], [-4.165, 3.534, 17.264], [-1.123, 9.502, 19.578], [-0.142, 6.544, 19.418], [2.83, 7.511, 19.549], [-4.105, 8.488, 19.393], [-3.126, 5.492, 19.56], [-2.178, 2.497, 19.439], [0.867, 3.554, 19.57], [-6.151, 4.515, 19.629], [-3.211, 10.283, 21.281], [-2.324, 7.616, 21.259], [0.894, 8.794, 21.305], [2.189, 5.353, 21.21], [-5.049, 6.673, 21.218], [-4.026, 3.373, 21.319], [-1.246, 4.292, 21.254], [-0.299, 1.65, 21.213]]}, "structure_relaxed_in_r2scan": {"lattice_angstrom": [[4.012, 8.024, 0.0], [-8.024, 4.012, 0.0], [1.145, -3.071, 37.789]], "species": ["Zr", "Zr", "Zr", "Zr", "Zr", "Zr", "Zr", "Zr", "P", "P", "P", "Zr", "Zr", "Zr", "Zr", "Zr", "P", "P", "Zr", "In", "Zr", "In", "In", "In", "In", "P", "P", "P", "P", "P", "Al", "Al", "Al", "Al", "Al", "P", "P", "P", "P", "P", "In", "In", "In", "In", "In", "P", "P", "P", "P", "P", "Al", "Al", "Al", "Al", "Al", "P", "P", "P", "P", "P", "In", "In", "In", "In", "In", "P", "P", "P", "P", "P", "Al", "Al", "Al", "Al", "Al", "P", "P", "P", "P", "P", "In", "In", "In", "In", "In", "P", "P", "P", "P", "Al", "Al", "Al", "P", "P", "Zr", "Zr", "P", "Zr", "Zr", "Zr", "Al", "P", "P", "P", "Zr", "Zr", "Zr", "Zr", "Zr", "Zr", "Zr", "Zr", "Cu", "Cu", "Cu", "Cu", "Cu", "Cu", "Cu", "Cu", "Zr", "Zr", "Zr", "Zr", "Zr", "Zr", "Zr", "Zr", "Zr", "Zr", "Zr", "Zr", "Zr", "Zr", "Zr", "Zr", "Cu", "Cu", "Cu", "Cu", "Cu", "Cu", "Cu", "Cu"], "cartesian_positions_angstrom": [[-1.169, 9.5, -15.373], [-2.274, 2.686, -14.918], [0.633, 3.513, -14.828], [-4.423, 8.546, -14.779], [-0.173, 6.539, -14.721], [-3.267, 5.645, -14.601], [-6.368, 4.624, -14.548], [2.687, 7.502, -14.447], [-2.81, 10.221, -13.634], [0.522, 8.853, -13.431], [1.61, 5.339, -12.928], [-1.023, 4.59, -12.426], [-0.785, 1.642, -12.46], [-1.998, 7.932, -12.461], [-5.556, 6.83, -12.392], [-4.384, 3.226, -12.377], [-3.336, 5.635, -11.959], [-6.581, 4.544, -11.6], [-4.194, 10.437, -11.552], [1.114, 7.859, -11.073], [1.214, 5.053, -10.131], [-1.939, 2.685, -9.896], [-1.92, 9.352, -9.825], [-1.783, 6.238, -9.755], [-5.931, 6.246, -9.554], [-4.298, 9.939, -8.695], [-3.981, 2.071, -8.329], [-0.058, 2.032, -8.216], [-3.844, 5.948, -8.195], [0.18, 6.047, -8.057], [-4.096, 11.919, -7.152], [-4.007, 8.054, -7.108], [-4.068, 3.985, -6.927], [0.046, 8.124, -6.934], [0.005, 3.984, -6.851], [-6.12, 3.992, -5.737], [2.07, 4.01, -5.681], [2.041, 8.02, -5.68], [-2.043, 4.001, -5.651], [-2.02, 8.063, -5.73], [-2.006, 10.03, -4.14], [-6.018, 6.018, -4.14], [2.006, 6.018, -4.14], [-2.006, 2.006, -4.14], [-2.006, 6.018, -4.14], [0.0, 10.03, -2.588], [-4.012, 6.018, -2.588], [-4.012, 10.03, -2.588], [0.0, 2.006, -2.588], [0.0, 6.018, -2.588], [-4.012, 4.012, -1.294], [-4.012, 8.024, -1.294], [0.0, 0.0, -1.294], [0.0, 4.012, -1.294], [0.0, 8.024, -1.294], [-6.018, 4.012, 0.0], [2.006, 4.012, 0.0], [2.006, 8.024, 0.0], [-2.006, 4.012, 0.0], [-2.006, 8.024, 0.0], [-2.006, 10.03, 1.552], [-6.018, 6.018, 1.552], [2.006, 6.018, 1.552], [-2.006, 2.006, 1.552], [-2.006, 6.018, 1.552], [0.0, 10.03, 3.104], [-4.012, 6.018, 3.104], [-4.012, 10.03, 3.104], [0.0, 2.006, 3.104], [0.0, 6.018, 3.104], [-4.012, 4.012, 4.398], [-4.012, 8.024, 4.398], [0.0, 0.0, 4.398], [0.0, 4.012, 4.398], [0.0, 8.024, 4.398], [-6.012, 3.891, 5.719], [1.994, 3.931, 5.707], [2.032, 8.212, 5.654], [-2.023, 3.931, 5.789], [-2.024, 8.052, 5.611], [2.076, 6.116, 6.973], [-2.106, 6.069, 7.144], [-6.057, 5.859, 7.266], [-1.872, 9.904, 7.361], [-2.082, 1.992, 7.565], [0.041, 6.572, 8.442], [-4.077, 10.253, 8.66], [-4.048, 6.137, 8.767], [0.14, 2.148, 9.072], [0.493, 4.455, 9.21], [-0.089, 8.988, 9.244], [-4.679, 8.224, 9.707], [-4.352, 3.168, 10.714], [-2.007, 7.98, 10.748], [-2.925, 10.563, 10.947], [-1.964, 1.959, 10.994], [-1.119, 4.452, 11.072], [0.238, 6.678, 11.218], [-3.47, 5.629, 11.292], [1.239, 3.227, 11.558], [-0.554, 9.282, 12.044], [-4.415, 8.279, 12.248], [2.685, 7.587, 12.216], [-6.052, 4.849, 12.35], [-2.119, 7.627, 13.636], [-4.181, 3.419, 13.682], [-1.145, 4.46, 13.639], [-0.154, 1.485, 13.883], [1.852, 5.468, 13.882], [-3.289, 10.561, 13.835], [0.962, 8.427, 14.108], [-5.038, 6.507, 14.184], [-1.254, 9.612, 15.55], [-0.303, 6.315, 15.479], [3.024, 7.471, 15.76], [-4.086, 8.659, 15.728], [-2.939, 5.385, 15.477], [-2.114, 2.676, 15.599], [0.705, 3.548, 15.576], [-6.213, 4.383, 15.628], [0.826, 8.548, 17.264], [1.837, 5.529, 17.268], [-3.084, 10.559, 17.448], [-2.142, 7.476, 17.194], [-1.148, 4.503, 17.356], [-0.108, 1.504, 17.376], [-5.185, 6.496, 17.393], [-4.175, 3.57, 17.322], [-1.12, 9.486, 19.568], [-0.14, 6.566, 19.421], [2.805, 7.519, 19.551], [-4.102, 8.494, 19.425], [-3.101, 5.516, 19.582], [-2.18, 2.489, 19.456], [0.848, 3.584, 19.58], [-6.162, 4.518, 19.689], [-3.211, 10.27, 21.321], [-2.334, 7.657, 21.313], [0.861, 8.82, 21.359], [2.196, 5.365, 21.232], [-5.056, 6.695, 21.262], [-4.018, 3.355, 21.314], [-1.249, 4.282, 21.281], [-0.318, 1.684, 21.235]]}}], "notes_on_the_results": {"notes": ["in cell 1 the two interfaces together are rich in the semiconductor's anions, as the search could choose among a face's endings and add atoms; a real contact with fewer to draw on could have another barrier", "in its cell the two crystals have mixed, so the interface isn't abrupt: the barrier there is that of the mixed layer found, and not of the contact's own crystal and face, and the interface energy includes the heat of that reaction, as far as this thin cell and short search let it go", "the search could add or remove atoms at the chemical potentials given, as if from a reservoir, and the interface energy includes what that gained; had the two crystals been their only source, with pure elements left over or the alloy's proportions shifted, the same cells would give −0.76 J/m², or less if those elements reacted in turn", "along (001) this ordered alloy is a stack of pure planes, and the search tried only three of each face's four endings, so which parent compound's layer meets the contact, and a surplus of up to a plane, may come from that limit or from only a slight preference"]}, "run_times": ["structure search with the learned potential PET-MAD (144 atoms): 898 s on 16 vCPUs (AMD EPYC).", "r²SCAN relaxation in our DFT code (144 atoms): 109 s on 16 vCPUs (AMD EPYC).", "r²SCAN single point in our DFT code (144 atoms): 1,568 s on 16 vCPUs (AMD EPYC)."]}